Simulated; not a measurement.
{"formula": "CdPtSbO6", "space_group": "P-31c", "property": "electric field gradients and quadrupole couplings", "method": {"name": "r²SCAN", "program": "dft", "known_error": "In our tests on 74 crystals, none a known magnet or with a U, 83 quadrupole couplings lay typically 10% from the measured ones, but small ones can be far off, and in four salts with nearly degenerate d orbitals Fe's Mössbauer splittings were mostly 1.6 to 3 times too large."}, "notes": ["The gradients are for atoms at rest. Vzz is the tensor's principal value of largest size. A coupling is the size of eQVzz/h, for the isotope's tabulated quadrupole moment Q (Stone, IAEA, INDC(NDS)-0833, 2021).", "Spin–orbit coupling is left out, which can move the gradients at and beside Pt and Sb. In our tests it moved some heavy elements' by next to nothing, and Bi's in Bi₂Se₃ by over half.", "The gradients are those of the magnetic state, whose order, uneven filling of the orbitals or slight distortion can give a site a gradient or an asymmetry that the structure's symmetry forbids. Where it makes a site's atoms differ, the largest is given. An NQR line leaves out the hyperfine field of that order, which would split it.", "The remaining notes are on the crystal's structure and ground state.", "Without a U, r²SCAN can turn an insulating oxide or halide with moments into a metal.", "r²SCAN can give a metal moments that are too large, or that the real one lacks, and can choose the wrong order."], "caution": "Some of these results are doubtful; see the notes after them.", "values": {"sites": {"Cd": {"Vzz_1e21_V_per_m2": -1.27, "asymmetry": 0.0}, "Pt": {"Vzz_1e21_V_per_m2": null}, "Sb": {"Vzz_1e21_V_per_m2": 7.69, "asymmetry": 0.0, "Vzz_axis": "along c", "isotope": "121Sb", "quadrupole_coupling_size_MHz": 101, "highest_NQR_line_MHz": 30.3}, "O": {"Vzz_1e21_V_per_m2": -10.6, "asymmetry": 0.66, "isotope": "17O", "quadrupole_coupling_size_MHz": 6.57, "highest_NQR_line_MHz": 1.84}}}, "structure": {"cell": {"a": 5.248, "c": 9.483}, "sites": [["Cd", "2b", 0, 0, 0], ["Pt", "2c", "1/3", "2/3", 0.25], ["Sb", "2d", "2/3", "1/3", 0.25], ["O", "12i", 0.0027, 0.3638, 0.1375]], "relaxed_in": "r²SCAN", "starting_structure": "a calculated one from the Alexandria database"}, "ground_state": {"method": "r²SCAN", "program": "dft", "energy_above_hull_meV_per_atom": 72, "magnetic_order": "ferromagnetic"}, "notes_on_the_results": {"notes": ["In 10²¹ V/m², Vzz comes out as +0.07 (asymmetry 0.00) at Pt. That isn't given as a value, since it's what is left of large parts that cancel, on which our codes have disagreed.", "By Löwdin's projections, Sb's p orbital along the axis of Vzz holds 0.56 electrons, and the two across it 0.60 each on average. These counts move charge from anions to cations, so they compare only between sites with like neighbours, and to about 0.03 electron. In our tests an imbalance of under 0.2 electron followed the gradient poorly.", "At Cd and O, a coarser mesh of k-points may change the gradient by up to a quarter, or by 0.04 × 10²¹ V/m² where it is small.", "The remaining notes are on the crystal's structure and ground state.", "The Pt ions lie on a symmetry axis and, by a rough count from the net moment, may have their d level partly filled. Uniform strains that split it led to no clearly lower state, but no run started from a Jahn–Teller distortion that alternates from ion to ion. So r²SCAN could have missed a gap that needs such a distortion, or an order of the orbitals or charges.", "Spin–orbit coupling takes the ground state's density of states at the Fermi level from 0.41 to 0.59 per eV per atom. So large a change may come from a sharp peak, and is then unreliable."]}, "run_times": {"this_property": ["r²SCAN single point with electric field gradients, 2 runs (18 atoms, spin-polarised): 45 s (600 k-points) and 79 s (1,008 k-points) on 16 vCPUs (Intel Xeon).", "r²SCAN single point (18 atoms, 600 k-points, spin-polarised): 55 s on 16 vCPUs (Intel Xeon).", "Together these used 48 vCPU-minutes."]}}